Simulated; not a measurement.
{"formula": "MoSe2", "space_group": "P6_3/mmc", "property": "orbital make-up of the electronic states", "method": {"name": "r²SCAN+rVV10, with Löwdin's projections of the states", "program": "our DFT code", "known_error": "In our tests on 61 crystals, our DFT code and VASP agreed within 0.05 eV on a centre and 1 point on a share nine times in ten, but another choice of orbitals often changes a share by 10 to 60% of itself, and typically moves a centre by 0.1 eV, or by 0.3 for an early metal's d and 0.7 for a metal's p."}, "notes": ["Our DFT code projects the states on free atoms' orbitals, made orthogonal by Löwdin's method, and our own script averages over energy, so counts and shares are approximate.", "A shell's centre is the mean energy of the middle 80% of its filled states, over all its element's atoms, and its marks are the means around their 10% and 90% points. Its count includes its share of the bonds, so a formally empty shell has one too.", "Energies are from the valence-band top, and states are counted down to −17 eV. A shell may have gaps between its marks, so its centre is a mean and needn't be a level. Weight in a distant band can pull a mark far out, and the centre too.", "The shares of the highest filled and the lowest empty state are means over any states that are degenerate with them. Those within 0.3 eV can differ, since a flatter band nearby can outweigh that state.", "The rest of the states lies in shells that aren't named, such as most elements' outer s, or in no orbital, as between the atoms. Most metals' empty p shells aren't projected on, so their neighbours' counts and shares take in part of that weight.", "These states are calculated without spin–orbit coupling, which would split Se 4p.", "The remaining notes are on the crystal's structure and ground state.", "A real form can lie above another if it is made at high pressure or temperature. DFT can also misrank two forms, as r²SCAN puts rutile above anatase, and hcp Co above bcc."], "caution": "The crystal's structure or ground state is in some doubt; see the notes after the results.", "values": {"filled_shells": {"Mo 4d": {"electrons_per_atom": 5.2, "centre_eV": -2.99, "lower_mark_eV": null, "upper_mark_eV": -0.8}, "Se 4p": {"electrons_per_atom": 4.2, "centre_eV": -3.51, "lower_mark_eV": -5.7, "upper_mark_eV": -1.4}}, "shares_within_0.3_eV_of_the_valence_band_top_percent": {"Mo 4d": 62, "Se 4p": 32, "the rest": 6}, "shares_within_0.3_eV_of_the_conduction_band_bottom_percent": {"Mo 4d": 66, "Se 4p": 28, "the rest": 6}, "shares_of_the_highest_filled_state_percent": {"Mo 4d": 64, "Se 4p": 30, "the rest": 7}, "shares_of_the_lowest_empty_state_percent": {"Mo 4d": 58, "Se 4p": 35, "the rest": 6}}, "structure": {"cell": {"a": 3.309, "c": 13.226}, "sites": [["Mo", "2b", 0, 0, 0.25], ["Se", "4f", "1/3", "2/3", 0.1248]], "relaxed_in": "r²SCAN+rVV10", "starting_structure": "a calculated one from the Materials Project"}, "ground_state": {"method": "r²SCAN+rVV10", "program": "our DFT code", "energy_above_hull_meV_per_atom": 6, "magnetic_order": "none"}, "notes_on_the_results": {"notes": ["Part of Mo 4d lies far down, among the s bands, which pull its lower mark down to −7.5 eV, so that isn't given as a value.", "The remaining notes are on the crystal's structure and ground state.", "The crystal lies 6 meV per atom above another structure of this formula, one from the Materials Project in space group R3m.", "At its size, the gap in r²SCAN+rVV10 is typically 20 to 40% too narrow, by our tests, and can be under half the real one."]}, "run_times": {"this_property": ["Our DFT code, r²SCAN+rVV10 single point with density of states (6 atoms, 243 k-points, 1,805-point k-mesh for the density of states): 6 s on 16 vCPUs (AMD EPYC)."]}}